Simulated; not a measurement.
{"formula": "SrCo2F6", "space_group": "P-31m", "property": "Raman spectrum", "method": {"name": "harmonic modes at Γ, from force constants by displacements in r²SCAN+U, and Raman tensors by perturbation theory in PBEsol, with Placzek's formula for a powder's areas at 532 nm and 300 K, off resonance", "program": "The DFT code, with our own scripts for the modes, their symmetries and their areas", "known_error": "In our tests on 11 magnets with a gap, ten of them with a U, half of 62 measured Raman lines were met within 1.2%, and nine in ten within 3.8%."}, "notes": ["Strongest means of largest area. Widths aren't calculated, and a narrow line may stand taller.", "At third order the DFT code takes a magnet only in a GGA without a U, whose gap is usually far too narrow, and the response may then be several times too large. So the lines' areas, the permittivity and any longitudinal frequency are unsettled, and nothing that rests on them counts as a value.", "Only a few kinds of bond are examined in naming a mode's motion, so it may also stretch others.", "Scattering by magnons is left out.", "The remaining notes are on the crystal's structure and ground state.", "In our tests on five chlorides and bromides, the gap in r²SCAN with a U was up to 1.5 eV too narrow. We have tested no fluoride, whose gap may be several eV too narrow.", "r²SCAN+U can choose the wrong magnetic order, or give one to a crystal that really has none."], "caution": "Some of these results are doubtful; see the notes after them.", "values": {"lines_allowed_by_symmetry": 6, "strongest_line_cm-1": null, "strongest_line_percent_of_area": null, "strongest_line_efficiency_1e-9_per_cm_per_sr": null, "total_efficiency_1e-9_per_cm_per_sr": null, "lines": [{"frequency_cm-1": 123, "symmetry": "Eg", "area_percent_of_strongest": null, "kinetic_energy_and_motion": "F 96%"}, {"frequency_cm-1": 219, "symmetry": "A1g", "area_percent_of_strongest": null, "kinetic_energy_and_motion": "F 100%"}, {"frequency_cm-1": 246, "symmetry": "Eg", "area_percent_of_strongest": null, "kinetic_energy_and_motion": "Co 69%, F 31%"}, {"frequency_cm-1": 271, "symmetry": "Eg", "area_percent_of_strongest": null, "kinetic_energy_and_motion": "F 89%; stretches Co–F"}, {"frequency_cm-1": 407, "symmetry": "Eg", "area_percent_of_strongest": null, "kinetic_energy_and_motion": "F 84%, Co 16%; stretches Co–F"}, {"frequency_cm-1": 455, "symmetry": "A1g", "area_percent_of_strongest": null, "kinetic_energy_and_motion": "F 100%; stretches Co–F"}], "optical_modes_by_where_symmetry_allows_them": {"Raman": "2A1g + 4Eg", "infrared": "3A2u + 4Eu", "neither Raman nor infrared": "A1u + 2A2g"}, "mean_electronic_permittivity_in_PBEsol": null}, "structure": {"cell": {"a": 5.37, "c": 5.166}, "sites": [["Sr", "1a", 0, 0, 0], ["Co", "2d", "1/3", "2/3", 0.5], ["F", "6k", 0.358, 0, 0.2881]], "relaxed_in": "r²SCAN+U (U = 2.3 eV on Co)", "starting_structure": "a calculated one from the Alexandria database"}, "ground_state": {"method": "r²SCAN+U", "program": "dft", "energy_above_hull_meV_per_atom": 27, "magnetic_order": "ferromagnetic", "kind_of_order_is_decided_in_this_method": false}, "notes_on_the_results": {"notes": ["Those differ slightly, which adds to the error of any difference between the runs, and can by itself fail a check.", "By the unsettled areas, the line of largest area, at 246 cm⁻¹ and of symmetry Eg, has an efficiency of 48846 × 10⁻⁹ per cm and steradian, and 51% of the area of all the lines. Together, they have 95521 × 10⁻⁹ per cm and steradian.", "The line at 123 cm⁻¹ is 67% as strong as the strongest, so the calculation's error could make them change places.", "With a least direct gap of only 0.32 eV in PBEsol, the Raman strengths are rough, and in our test a gap of 1.2 eV gave ZnO the wrong strongest line. They grow fast as a gap narrows, so any error in the gap shows in them, and a laser of 2.33 eV that is near the real gap, or above it, gives other strengths, by resonance.", "A separate calculation of its harmonic spectrum, by frozen waves, found no imaginary mode at its own wavevectors.", "The remaining notes are on the crystal's structure and ground state.", "The magnetic order is undecided, since the lowest states are too close to rank with confidence."]}, "run_times": {"this_property": ["r²SCAN+U finite-difference Γ-point phonons with their ground state (9 atoms, 81 k-points, spin-polarised): 62 s on 16 vCPUs (AMD EPYC).", "PBEsol single point (9 atoms, 81 k-points, spin-polarised): 8 s on 4 vCPUs (Intel Xeon).", "PBEsol DFPT Raman tensors and χ⁽²⁾ with their ground state (9 atoms, 5×5×5 k-mesh, 6×6×6 k-mesh for the field's response in a reduced basis, spin-polarised): 12 min on 16 vCPUs (Intel Xeon).", "PBEsol single point, 2 runs (9 atoms, spin-polarised): 8 s (81 k-points) and 29 s (7×7×7 k-mesh) on 4 vCPUs (Intel Xeon).", "PBEsol single point with band energies (9 atoms, 7×7×7 k-mesh, bands at 136 k-points, spin-polarised): 7 s on 16 vCPUs (Intel Xeon).", "PBEsol single point with band energies (9 atoms, 7×7×7 k-mesh, bands at 3 k-points, spin-polarised): 28 s on 4 vCPUs (Intel Xeon).", "Together these used 3.5 vCPU-hours."]}}